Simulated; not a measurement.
{"formula": "SrGaTcO5", "space_group": "C2/c", "property": "effective masses", "method": {"name": "r²SCAN without spin–orbit coupling or phonons, as the bare bands' conductivity masses, averaged over each edge's carriers at 300 K", "program": "The DFT code and BoltzTraP2 26.3.1", "known_error": "Our tests don't cover masses that fail their checks, or that are from a gap under 0.1 eV."}, "notes": ["Carrier masses, by BoltzTraP2 on the DFT code's bands in r²SCAN without spin–orbit coupling, whose gap is 0.06 eV. They are averaged over the carriers in all of a band edge's valleys at 300 K, with one relaxation time. The figures in these notes are only a guide, and aren't given as values.", "The remaining notes are on the crystal's structure and ground state.", "r²SCAN can choose the wrong magnetic order, or give one to a crystal that really has none."], "caution": "Some of these results are doubtful; see the notes after them.", "values": {"electron_mass_mₑ": null, "hole_mass_mₑ": null}, "structure": {"cell": {"a": 6.851, "b": 9.211, "c": 7.3, "beta": 114}, "sites": [["Sr", "4e", 0, 0.332, 0.25], ["Ga", "4e", 0, 0.6909, 0.25], ["Tc", "4a", 0, 0, 0], ["O", "4e", 0, 0.0481, 0.25], ["O", "8f", 0.0988, 0.2011, 0.5944], ["O", "8f", 0.2006, 0.4388, 0.9143]], "relaxed_in": "r²SCAN", "starting_structure": "a calculated one from the Alexandria database"}, "ground_state": {"method": "r²SCAN", "program": "dft", "energy_above_hull_meV_per_atom": 50, "magnetic_order": "antiferromagnetic"}, "notes_on_the_results": {"notes": ["Electrons: 0.081 mₑ at 2° from c, 5.51 at 2° from the normal to the bc plane and 42.1 along b, with a harmonic mean of 0.24. Their density-of-states mass, with all bands and valleys, is 2.87 mₑ. At the edge's own wavevector, the next band of its spin lies 0.19 eV higher. Among the states within 0.1 eV of the edge, that vertical distance falls to zero.", "Holes: 0.14 mₑ along c, 4.54 normal to the bc plane and 21.9 along b, with a harmonic mean of 0.39. Their density-of-states mass, with all bands and valleys, is 3.55 mₑ. At the edge's own wavevector, the next band of its spin lies 0.24 eV lower. Among the states within 0.1 eV of the edge, that vertical distance falls to zero.", "The magnetic cell is twice as large as the crystal's primitive cell. That folds the bands, so the next band can be the same one, brought from another wavevector.", "The interpolation failed our checks on a uniform k-mesh of 144 points, so these masses are from one of 350, with any finer points near the band edges.", "With a gap under 0.1 eV the masses are unsure, since a slight error in the levels could close it, or change a light mass greatly.", "These masses aren't settled, since they fail our usual checks: an interpolated band edge lies 30 meV from the calculated one; the electrons' and holes' interpolated slopes are too far from the calculated ones.", "The remaining notes are on the crystal's structure and ground state.", "Without a U, the gap in r²SCAN of a compound with moments on an open d shell can be several times too narrow."]}, "run_times": {"this_property": ["r²SCAN single point with band energies, 28 runs (32 atoms, 90 k-points, spin-polarised): from 34 s (bands at 2 k-points) to 7.1 min (bands at 320 k-points) on 16 vCPUs, summing to 73 min.", "BoltzTraP2, band interpolation and Boltzmann transport (32 atoms, 12 bands, 758 irreducible k-points): 32 s on 4 vCPUs (AMD EPYC).", "BoltzTraP2, band interpolation and Boltzmann transport (32 atoms, 12 bands, 2,300 irreducible k-points): 1.8 min on 32 vCPUs (Intel Xeon).", "Together these used 20 vCPU-hours."]}}